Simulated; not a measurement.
{"formula": "Ca4IrPt", "space_group": "C2/c", "property": "orbital make-up of the electronic states", "method": {"name": "r²SCAN, with Löwdin's projections of the states", "program": "our DFT code", "known_error": "In our tests on 61 crystals, our DFT code and VASP agreed within 0.05 eV on a centre and 1 point on a share nine times in ten, but another choice of orbitals often changes a share by 10 to 60% of itself, and typically moves a centre by 0.1 eV, or by 0.3 for an early metal's d and 0.7 for a metal's p."}, "notes": ["Our DFT code projects the states on free atoms' orbitals, made orthogonal by Löwdin's method, and our own script averages over energy, so counts and shares are approximate.", "A shell's centre is the mean energy of the middle 80% of its filled states, over all its element's atoms, and its marks are the means around their 10% and 90% points. Its count includes its share of the bonds, so a formally empty shell has one too.", "Energies are from the Fermi level, and states are counted down to −12 eV. A shell may have gaps between its marks, so its centre is a mean and needn't be a level. Weight in a distant band can pull a mark far out, and the centre too.", "Densities of states are of both spins, and are converged to about 5%, except beside narrow peaks and in dips. Those at the Fermi level are averaged over about 0.1 eV, so beside a steep edge they take in its tail.", "The empty d shell of Ca is projected on for the shares, and not for the counts.", "The d shell of Ca is wide enough to take in part of the neighbours' states, so its weight at the Fermi level can be too high.", "These states are calculated without spin–orbit coupling, which would split Ir 5d and Pt 5d."], "caution": "Some of these results are doubtful; see the notes after them.", "values": {"filled_shells": {"Ir 5d": {"electrons_per_atom": 8.8, "centre_eV": -1.91, "lower_mark_eV": -2.7, "upper_mark_eV": -1.0}, "Pt 5d": {"electrons_per_atom": 9.6, "centre_eV": -2.88, "lower_mark_eV": -3.1, "upper_mark_eV": -2.5}}, "states_at_the_fermi_level_per_eV_per_atom": 0.41, "mean_states_per_eV_per_atom_in_ranges_from_the_fermi_level": {"−1.5 to 0 eV": 0.54, "−0.3 to 0 eV": 0.42, "0 to 0.3 eV": 0.39, "0 to 1.5 eV": 0.6}, "shares_at_the_fermi_level_percent": {"Ca 3d": 46, "Ir 5d": 9, "Pt 5d": 3, "the rest": 42}, "states_at_the_fermi_level_per_eV_per_atom_of_its_element": {"Ca 3d": 0.29, "Ir 5d": 0.21, "Pt 5d": 0.075}}, "structure": {"cell": {"a": 9.123, "b": 13.274, "c": 6.309, "beta": 123.05}, "sites": [["Ca", "8f", 0.1248, 0.1751, 0.0911], ["Ca", "8f", 0.1998, 0.4419, 0.2665], ["Ir", "4e", 0, 0.0026, 0.25], ["Pt", "4e", 0, 0.6374, 0.25]], "relaxed_in": "r²SCAN", "starting_structure": "a calculated one from the Alexandria database"}, "ground_state": {"method": "r²SCAN", "program": "our DFT code", "energy_above_hull_meV_per_atom": 12, "magnetic_order": "none"}, "notes_on_the_results": {"notes": ["Within 1.5 eV of the Fermi level the density of states, per eV and atom and averaged over about 0.1 eV, is highest (1.04) at the upper end of that range. Within 1.5 eV of the Fermi level it is lowest (0.37) at +0.15 eV.", "The rest of the states lies in shells that aren't named, such as most elements' outer s, or in no orbital, as between the atoms. At the Fermi level it is so large that the named shells are a poor description. Most metals' empty p shells aren't projected on, so their neighbours' counts and shares take in part of that weight."]}, "run_times": {"this_property": ["Our DFT code, r²SCAN single point with density of states, 2 runs (12 atoms, 7×7×7 k-mesh, 12×12×12 k-mesh for the density of states): 70 to 95 s each on 16 vCPUs (AMD EPYC).", "Of these, the runs added for the analysis of the shells (methods run: r²SCAN) used 19 vCPU-minutes.", "Of these, the runs added for the analysis of the Fermi level (methods run: r²SCAN) used 25 vCPU-minutes.", "A calculation may also rest on runs that weren't added for it."]}}